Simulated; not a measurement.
{"formula": "Mg2CrTaO6", "space_group": "P2_1/m", "property": "band gap and magnetic moments under pressure", "method": {"name": "r²SCAN+U (U = 1 eV on Cr), from cells of slightly less and more volume with the shape and atoms relaxed, at 0 K", "program": "dft", "known_error": "In our tests of r²SCAN on nine mostly stiff crystals without moments, the gap's dE/d ln V was on average 1.0 eV from the measured one and its dE/dP 7 meV per GPa, though a soft crystal's error per GPa can be many times that, and those tests say nothing of a magnet's slopes."}, "notes": ["The slopes leave out spin–orbit coupling, which can change them.", "The remaining notes are on the crystal's structure and ground state.", "In our tests on oxides, the gap in r²SCAN with a U missed measured ones by 0.5 eV on average, and was about as often too wide as too narrow.", "r²SCAN+U can choose the wrong magnetic order, or give one to a crystal that really has none."], "values": {"gap_slope_with_pressure_meV_per_GPa": -7.2, "gap_slope_with_log_volume_eV": 1.38, "least_direct_gap_slope_with_log_volume_eV": 1.37, "log_moment_slope_with_log_volume": 0.16, "hydrostatic_bulk_modulus_GPa": 191}, "structure": {"cell": {"a": 5.109, "b": 7.505, "c": 5.321, "beta": 90.26}, "sites": [["Mg", "2e", 0.0126, 0.25, 0.4315], ["Mg", "2e", 0.4978, 0.25, 0.9592], ["Cr", "2a", 0, 0, 0], ["Ta", "2d", 0.5, 0, 0.5], ["O", "2e", 0.6313, 0.25, 0.5623], ["O", "2e", 0.8724, 0.25, 0.069], ["O", "4f", 0.1825, 0.067, 0.6822], ["O", "4f", 0.3227, 0.0675, 0.1876]], "relaxed_in": "r²SCAN+U (U = 1 eV on Cr)", "starting_structure": "a calculated one from the Alexandria database"}, "ground_state": {"method": "r²SCAN+U", "program": "dft", "energy_above_hull_meV_per_atom": 101, "band_gap_eV": 2.54, "band_gap_with_spin_orbit_eV": 2.52, "magnetic_order": "antiferromagnetic"}, "notes_on_the_results": {"notes": ["With 2% less and more volume (steps of 0.02 in ln V), and the shape and atoms relaxed, in the same magnetic order, the pressure changes by +3.97 and −3.65 GPa, which is a bulk modulus of 191 GPa. Each 1% of volume changes a by 0.39%, b by 0.34% and c by 0.27%, and the angles too.", "The r²SCAN+U gap changes by −28 meV when squeezed and by +27 meV when stretched, so dE/d ln V is 1.38 eV and dE/dP is −7.2 meV per GPa.", "The gap stays direct, so the least direct gap has nearly the same slope.", "The integral of the spin density's size, which is 0.31 μB per atom, changes by −0.32% when squeezed and by +0.34% when stretched, so d ln m/d ln V is 0.16."]}, "run_times": {"this_property": ["r²SCAN+U relaxation in a fixed cell, 7 runs (40 atoms, 96 k-points, spin-polarised): from 34 s (1 step) to 2.4 min (4 steps) on 16 vCPUs, summing to 9.1 min.", "r²SCAN+U single point with band energies, 3 runs (40 atoms, 96 k-points, bands at 35 k-points, spin-polarised): 27 to 41 s each on 16 vCPUs (AMD EPYC), summing to 99 s.", "Together these used 2.9 vCPU-hours."]}}